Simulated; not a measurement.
{"formula": "Zn3ScGaO6", "space_group": "R3m", "property": "Bader charges", "method": {"name": "r²SCAN, with Bader's analysis of the density", "program": "our DFT code", "known_error": "In our tests on over 100 crystals, our DFT code's and VASP's mean charges of an element differed by 0.01 e in the median, and by about 0.3 e at most, in perchlorates, where our DFT code's match a calculation with all the electrons."}, "notes": ["Sites are numbered by element in the order of the structure's list, and are given only where an element's atoms differ by 0.05 e or more.", "A Bader charge is not an oxidation state: in a salt it's usually smaller, and in an alloy it also counts how the atoms share the space.", "Our own script averages the atoms' charges, and gives any maximum of the density on a bond between two like atoms of a non-metal or metalloid to those atoms.", "The remaining notes are on the crystal's structure and ground state.", "The gap of an oxide of Zn, Cd, In or tetravalent Sn in r²SCAN is often half the real one."], "structure": {"cell": {"a": 3.256, "c": 41.267}, "sites": [["Zn", "3a", 0, 0, 0], ["Zn", "3a", 0, 0, 0.1263], ["Zn", "3a", 0, 0, 0.5225], ["Sc", "3a", 0, 0, 0.2613], ["Ga", "3a", 0, 0, 0.3965], ["O", "3a", 0, 0, 0.0633], ["O", "3a", 0, 0, 0.174], ["O", "3a", 0, 0, 0.3487], ["O", "3a", 0, 0, 0.4445], ["O", "3a", 0, 0, 0.57], ["O", "3a", 0, 0, 0.9527]], "relaxed_in": "r²SCAN", "starting_structure": "a calculated one, made by putting other elements into a structure from the Materials Project or the Crystallography Open Database and relaxing it with the learned potential PET-OMat"}, "values": {"mean_charges_e": {"Zn": 1.3, "Sc": 2.11, "Ga": 1.98, "O": -1.33}, "charges_of_unlike_sites_e": {"O1": -1.34, "O2": -1.29, "O3": -1.3, "O4": -1.3, "O5": -1.38, "O6": -1.38}, "mean_basin_volumes_Å3": {"Zn": 10.4, "Sc": 8.6, "Ga": 7.8, "O": 13.1}}, "ground_state": {"method": "r²SCAN", "program": "our DFT code", "energy_above_hull_meV_per_atom": 24, "magnetic_order": "none"}, "run_times": {"this_property": ["Our DFT code, r²SCAN single point with Bader charges (11 atoms, 361 k-points): 13 s on 4 vCPUs (AMD EPYC)."]}}